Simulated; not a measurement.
{"formula": "Sr2CeBiO6", "space_group": "P2_1/c", "property": "band gap", "method": {"name": "HSE06, without phonons or spin–orbit coupling, but for the values that name the coupling", "program": "dft", "known_error": "In our tests HSE06 closed several narrow gaps, of up to 0.3 eV, and an optical one of 0.75 eV. A zero can also be false where the real crystal has a lower symmetry."}, "notes": ["The calculation keeps the crystal's symmetry, so it could miss a gap that needs orbitals or charges to order, or atoms to pair.", "The remaining notes are on the crystal's structure and ground state.", "r²SCAN leaves the 4f electron of trivalent Ce at the Fermi level, which can make an insulator a metal. A partly filled 4f shell has several states in r²SCAN, and a calculation can end in one that is up to 0.1 eV per atom above the lowest."], "caution": "The crystal's structure or ground state is in some doubt; see the notes after the results.", "values": {"band_gap_eV": 0.0, "band_gap_with_spin_orbit_eV": 0.0}, "structure": {"cell": {"a": 5.982, "b": 6.157, "c": 10.423, "beta": 124.86}, "sites": [["Sr", "4e", 0.264, 0.0496, 0.7502], ["Ce", "2a", 0, 0, 0], ["Bi", "2d", 0.5, 0, 0.5], ["O", "4e", 0.1452, 0.0418, 0.2505], ["O", "4e", 0.2573, 0.7031, 0.0562], ["O", "4e", 0.3555, 0.2023, 0.0556]], "relaxed_in": "r²SCAN", "starting_structure": "a calculated one from the Materials Project"}, "ground_state": {"method": "r²SCAN", "program": "dft", "energy_above_hull_meV_per_atom": 50, "band_gap_eV": 0.0, "band_gap_with_spin_orbit_eV": 0.0, "magnetic_order": "none"}, "notes_on_the_results": {"notes": ["When HSE06 is made self-consistent with spin–orbit coupling, there is still no gap.", "The remaining notes are on the crystal's structure and ground state.", "Learned potentials relaxed some other structures of this formula and put them higher, and DFT didn't calculate them, so one may still be lower.", "By the formula's charges, its Bi has a partly filled s shell, so in the real crystal those ions may split into two valences and open a gap. In our tests BaBiO₃, SrBiO₃ and BiO₂ were metals with one Bi site, but had gaps in lower forms with two."]}, "run_times": {"this_property": ["HSE06 single point with band energies (20 atoms, 60 k-points, bands at 11 k-points): 10 min on 16 vCPUs (Intel Xeon).", "HSE06 single point (20 atoms, 60 k-points): 2.0 min on 16 vCPUs (AMD EPYC).", "r²SCAN+SOC single point with band energies (20 atoms, 96 k-points, with a search for the band edges over many further k-points): 19 s on 16 vCPUs (AMD EPYC).", "HSE06+SOC single point with band energies (20 atoms, 60 k-points, bands at 3 k-points): 2.8 h on 16 vCPUs (Intel Xeon).", "Together these used 49 vCPU-hours."]}}